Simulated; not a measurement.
{"formula": "LaIn(PO4)2", "space_group": "P-3", "property": "effective masses", "method": {"name": "r²SCAN without spin–orbit coupling or phonons, as the bare bands' conductivity masses, averaged over each edge's carriers at 300 K", "program": "The DFT code and BoltzTraP2 26.3.1"}, "notes": ["A carrier's mass is the harmonic mean over directions.", "The distance to the next band is the least at one k-point, among the states within 0.1 eV of the edge.", "Spin–orbit coupling on its heavy atoms can change the masses markedly.", "Values are capped at 50 mₑ. A heavier mass is only rough, and the interpolation's noise can make it far too light.", "Coordinates of k are in the reciprocal axes of the conventional cell.", "The remaining notes are on the crystal's structure and ground state.", "The gap in r²SCAN is typically 20 to 30% too narrow, by our tests."], "caution": "Some of these results are doubtful; see the notes after them.", "structure": {"cell": {"a": 5.008, "c": 7.201}, "sites": [["La", "1a", 0, 0, 0], ["In", "1b", 0, 0, 0.5], ["P", "2d", "1/3", "2/3", 0.2328], ["O", "2d", "1/3", "2/3", 0.0204], ["O", "6g", 0.0872, 0.3438, 0.2981]], "relaxed_in": "r²SCAN", "starting_structure": "a calculated one from the Alexandria database"}, "values": {"electron_mass_mₑ": "over 50", "electron_masses_by_direction_mₑ": {"in the ab plane": "over 50", "along c": "over 50"}, "electron_density_of_states_mass_mₑ": "over 50", "conduction_bottom_at": "near k = (0.65, −0.33, 0.23)", "distance_to_the_next_conduction_band_eV": 0.03, "hole_mass_mₑ": 2.7, "hole_masses_by_direction_mₑ": {"in the ab plane": 2.8, "along c": 2.5}, "hole_density_of_states_mass_mₑ": 5.4, "effective_density_of_valence_states_at_300_K_per_cm3": 3.2e+20, "valence_top_at": "A", "distance_to_the_next_valence_band_eV": 0.0}, "ground_state": {"method": "r²SCAN", "program": "dft", "energy_above_hull_meV_per_atom": 57, "magnetic_order": "none"}, "notes_on_the_results": {"notes": ["Electrons, whose edge lies at a point near k = (0.65, −0.33, 0.23): 400 mₑ in the ab plane and 710 along c, with a harmonic mean of 470. Their density-of-states mass, with all bands and valleys, is 61 mₑ. At the edge's own wavevector, the next band lies 0.04 eV higher. Among the states within 0.1 eV of the edge, that vertical distance falls to about 0.03 eV.", "Two bands meet at the valence top.", "HSE06 puts the conduction bottom at Γ, so the electrons' masses may differ from these."], "on_the_method": {"known_error": "We have no test on bands as narrow as its electrons', whose masses depend strongly on the functional, and whose real carriers often hop as small polarons, while in our tests the holes' masses of nine semiconductors were 13% off HSE06's."}}, "run_times": {"this_property": ["r²SCAN single point with band energies, 3 runs (12 atoms, 72 k-points): from 10 s (bands at 1 k-point) to 17 s (bands at 86 k-points) on 4 vCPUs (AMD EPYC), summing to 42 s.", "r²SCAN single point with band energies, 3 runs (12 atoms, 72 k-points): from 11 s to 14 s (both of those: bands at 320 k-points) on 16 vCPUs (AMD EPYC), summing to 39 s.", "BoltzTraP2, band interpolation and Boltzmann transport (12 atoms, 12 bands, 414 irreducible k-points): 17 s on 4 vCPUs (AMD EPYC).", "Together these used 14 vCPU-minutes."]}}